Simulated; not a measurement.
{"formula": "FrGaHP3O10", "space_group": "C2", "property": "refractive index and optical absorption", "method": {"name": "r²SCAN by independent particles, moved to HSE06's gap, without excitons, local fields, phonons or spin–orbit coupling", "program": "dft", "known_error": "In our tests on 54 crystals with direct gaps over 1.2 eV, it missed the refractive index measured below the gap by 3% on average, while Abbe numbers were about a quarter too high, and absorption near the edge was often only half the measured."}, "notes": ["The onsets share the error of HSE06's gap. In our tests on 19 crystals other than halides to which it gave over 6 eV, HSE06 missed the measured gap, mostly an edge of absorption, by 0.65 eV on average, and was usually too narrow.", "The remaining notes are on the crystal's structure and ground state.", "Nearly all the compounds of Fr from which the hull is built are copies of like elements' compounds, so a missing competing phase is likelier than usual.", "The gap in r²SCAN is typically 20 to 30% too narrow, by our tests."], "values": {"refractive_index_at_long_wavelengths": 1.57, "electronic_permittivity": 2.47, "refractive_index_at_589_nm": 1.58, "refractive_index_at_589_nm_by_polarisation": {"at 55° from c": 1.57, "along b": 1.58, "at 34° from a": 1.6}, "birefringence_at_long_wavelengths": 0.025, "birefringence_at_589_nm": 0.026, "abbe_number": 82, "onset_of_direct_absorption_at_1_per_μm_eV": 7.72, "onset_above_band_gap_eV": 0.96, "onset_of_direct_absorption_at_10_per_μm_eV": 8.65, "direct_absorption_at_589_nm_per_μm": 0, "efficiency_of_an_ideal_solar_cell_0.5_μm_thick_by_direct_absorption_percent": 0.0}, "structure": {"cell": {"a": 9.03, "b": 8.823, "c": 6.252, "beta": 111.48}, "sites": [["Fr", "2a", 0, 0, 0], ["Ga", "2b", 0, 0.6636, 0.5], ["H", "2b", 0, 0.2571, 0.5], ["P", "2a", 0, 0.5662, 0], ["P", "4c", 0.1817, 0.3839, 0.3916], ["O", "4c", 0.0511, 0.6577, 0.8371], ["O", "4c", 0.0579, 0.2599, 0.3562], ["O", "4c", 0.1435, 0.4574, 0.1362], ["O", "4c", 0.1501, 0.8286, 0.5381], ["O", "4c", 0.1664, 0.5112, 0.5451]], "relaxed_in": "r²SCAN", "starting_structure": "a guess, made by putting other elements into another crystal's structure, with its cell estimated from like compounds, by learned potentials and a fit to DFT's volumes"}, "ground_state": {"method": "r²SCAN", "program": "dft", "energy_above_hull_meV_per_atom": 0, "magnetic_order": "none"}, "notes_on_the_results": {"notes": ["Every transition is moved up by 1.18 eV, which makes the least direct gap 6.81 eV, as in HSE06. The band gap in HSE06 is 6.76 eV, and without phonons nothing is absorbed between the two.", "The transition across r²SCAN's least direct gap, at Γ, is weak: its Kane energy 2|p|²/m is 0.06 eV, as a mean over polarisations. The first transition at that point whose mean Kane energy is 1 eV or more lies 1.38 eV higher.", "Direct absorption that is under 1 per μm, but can still matter in a thick piece, begins at the least direct gap of 6.81 eV.", "Some polarisation reaches 1 per μm at 7.46 eV, and at 8.17 eV all of them do, a spread of 0.71 eV. The first polarisation lies at 4° from a and the last perpendicular to the ab plane, 85° apart.", "Up to 14 eV, the mean ε₂, smoothed by 0.1 eV, has a peak of 2.9 at 11.8 eV."]}, "run_times": {"this_property": ["HSE06 single point with band energies (16 atoms, 3×3×3 k-mesh, bands at 6 k-points): 12 s on 16 vCPUs (AMD EPYC).", "r²SCAN single point with independent-particle optics, 2 runs (16 atoms, 80 k-points): 23 s (1 k-point for the optics, 34 empty bands) and 3.7 min (53 empty bands, k·p interpolation between the k-points) on 4 vCPUs (AMD EPYC).", "Together these used 19 vCPU-minutes."]}}